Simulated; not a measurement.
{"formula": "K2PdO2", "space_group": "Immm", "property": "phonon spectrum", "method": {"name": "harmonic phonons by finite displacements in r²SCAN", "program": "The DFT code for the forces and phonopy 4.13 for the interpolation, with our own scripts for the force constants and sums", "known_error": "In our tests of r²SCAN on insulators without moments, the highest optical frequency at Γ, without any longitudinal shift, was typically 1.3% from the measured one (91 crystals) and the entropy at 298 K 1.2% (62), with nine in ten within about 6 and 4%, but one soft polar mode was 30% too low."}, "notes": ["The force constants are from frozen waves at 12 distinct wavevectors, on a superlattice that is at least 12 Å across.", "The LO–TO splitting is from Born charges and ε∞ found by perturbation theory with r²SCAN.", "The optical frequencies at Γ are without the shift of the longitudinal modes.", "The sums over the modes are given whether or not the crystal survives to each temperature, and leave out anharmonicity and thermal expansion.", "An instability between the calculated wavevectors could be missed, as could a weak one to a uniform strain.", "The Debye temperature is that of a Debye spectrum with the same mean frequency, and can lie far from the usual one, which rests on the sound waves.", "A negative frequency is an imaginary one.", "Wavevectors q are in the reciprocal axes of the conventional cell.", "The remaining notes are on the crystal's structure and ground state.", "In our tests on compounds of Rh, Ir, Pd, Pt or Au with oxygen or a halogen, the gap in r²SCAN was typically 30 to 50% narrower than HSE06's, which may itself be too wide."], "caution": "Some of these results are doubtful; see the notes after them.", "values": {"has_imaginary_modes": false, "highest_frequency_cm-1": 604, "optical_frequencies_at_gamma_cm-1": [101, 113, 126, 140, 155, 155, 198, 266, 461, 462, 505, 520], "highest_longitudinal_frequency_at_gamma_cm-1": 604, "frequencies_at_zone_boundary_cm-1": {"q = (0, 0, 1)": [35, 52, 70, 93, 111, 115, 126, 128, 181, 222, 293, 460, 462, 506, 533], "q = (0, 1/2, 1/2)": [67, 81, 85, 104, 104, 114, 130, 131, 202, 212, 267, 460, 462, 521, 546], "q = (1/2, 1/2, 0)": [101, 102, 119, 131, 150, 177, 192, 193, 206, 249, 282, 425, 450, 480, 527], "q = (1/2, 0, 1/2)": [108, 108, 113, 117, 152, 181, 188, 193, 204, 249, 283, 407, 439, 500, 535]}, "dispersion_cm-1": {"(ζ, 0, 0)": {"ζ = 0": [0, 0, 0, 101, 113, 137, 140, 155, 155, 198, 266, 461, 505, 520, 604], "ζ = 1/4*": [61, 85, 134, 139, 140, 151, 161, 188, 196, 197, 223, 443, 473, 511, 577], "ζ = 1/2": [96, 107, 117, 129, 151, 177, 188, 195, 202, 249, 283, 407, 439, 500, 535], "ζ = 3/4*": [89, 102, 104, 124, 154, 158, 161, 173, 191, 213, 246, 443, 474, 503, 550], "ζ = 1": [35, 52, 70, 93, 111, 115, 126, 128, 181, 222, 293, 460, 462, 506, 533]}, "(0, ζ, 0)": {"ζ = 0": [0, 0, 0, 101, 113, 126, 155, 155, 188, 198, 266, 461, 462, 520, 568], "ζ = 1/4*": [-1, 38, 70, 100, 119, 121, 140, 168, 171, 207, 264, 460, 462, 519, 566], "ζ = 1/2": [31, 68, 97, 109, 109, 110, 131, 152, 180, 211, 268, 460, 462, 516, 558], "ζ = 3/4*": [44, 75, 82, 94, 98, 106, 126, 158, 172, 217, 284, 460, 462, 510, 542], "ζ = 1": [35, 52, 70, 93, 111, 115, 126, 128, 181, 222, 293, 460, 462, 506, 533]}, "(0, 0, ζ)": {"ζ = 0": [0, 0, 0, 101, 113, 126, 140, 155, 198, 204, 300, 461, 462, 505, 520], "ζ = 1/4*": [6, 22, 43, 101, 107, 124, 134, 163, 178, 217, 299, 461, 462, 506, 522], "ζ = 1/2": [14, 42, 82, 89, 101, 118, 129, 151, 173, 224, 297, 461, 462, 506, 527], "ζ = 3/4*": [25, 60, 67, 97, 111, 113, 128, 128, 179, 224, 294, 460, 462, 506, 531], "ζ = 1": [35, 52, 70, 93, 111, 115, 126, 128, 181, 222, 293, 460, 462, 506, 533]}}, "density_of_states": {"bin_width_cm-1": 40, "percent_of_modes": [1, 4, 19, 17, 17, 9, 6, 1, 0, 0, 3, 10, 6, 7, 1, 0]}, "mean_frequency_cm-1": 243, "mean_frequency_by_element_cm-1": {"K": 144, "Pd": 190, "O": 369}, "debye_temperature_of_the_mean_frequency_K": 466, "widest_gap_cm-1": 107, "branch_groups": [{"branches": 11, "range_cm-1": [0, 300], "kinetic_energy_percent": {"K": 54, "Pd": 24, "O": 21}}, {"branches": 4, "range_cm-1": [407, 604], "kinetic_energy_percent": {"O": 91}}], "zero_point_energy_meV_per_atom": 45.2, "vibrational_free_energy_meV_per_atom": {"50 K": 45, "100 K": 42, "200 K": 27, "298 K": 3, "600 K": -112, "1000 K": -323}, "vibrational_entropy_J_per_K_mol_atoms": {"50 K": 2.4, "100 K": 8.7, "200 K": 19.8, "298 K": 27.9, "600 K": 44.0, "1000 K": 56.4}, "isochoric_heat_capacity_J_per_K_mol_atoms": {"50 K": 5.6, "100 K": 12.6, "200 K": 19.0, "298 K": 21.7, "600 K": 24.0, "1000 K": 24.6}, "isochoric_specific_heat_at_298_K_J_per_g_K": 0.5, "mean_on_site_force_constant_N_per_m": {"K": 53, "Pd": 317, "O": 152}, "rms_displacement_along_one_axis_at_298_K_Å": null, "rms_displacement_along_one_axis_at_0_K_Å": null, "rms_displacement_by_axis_at_298_K_Å": null}, "structure": {"cell": {"a": 3.133, "b": 6.045, "c": 8.5}, "sites": [["K", "4i", 0, 0, 0.3245], ["Pd", "2b", 0, 0.5, 0.5], ["O", "4g", 0, 0.2208, 0]], "relaxed_in": "r²SCAN", "starting_structure": "a calculated one from the Materials Project"}, "ground_state": {"method": "r²SCAN", "program": "dft", "energy_above_hull_meV_per_atom": 0, "magnetic_order": "none"}, "notes_on_the_results": {"notes": ["No mode is imaginary at the wavevectors that were calculated. Between them the interpolation dips to 7i cm⁻¹ in a few modes, which is probably its own error.", "The zone's boundary is listed only where a wave doubles the cell. The softest mode there has 52% of its kinetic energy on O and 48% on K. O moves furthest.", "The displacements are unsettled and may be far off, and the sums at 50 to 200 K are less sure than the rest, since they rest on the longest waves, which the interpolation makes too soft.", "The dispersion's lines are in the reciprocal axes of the conventional cell, and run from Γ up to the wave that doubles the primitive cell. A point with * is interpolated, which is least sure for the lowest branches, and can make a real mode imaginary. At ζ = 0 the longitudinal modes have their shift for that direction. Here the interpolation may well make the lowest modes too soft."]}, "run_times": {"this_property": ["r²SCAN single point, 26 runs: from 13 s (5 atoms, 384 k-points) to 45 s (10 atoms, 192 k-points) on 4 vCPUs (AMD EPYC), summing to 14 min.", "r²SCAN single point, 29 runs (20 atoms, 96 k-points): 18 to 24 s each on 16 vCPUs (AMD EPYC), summing to 10 min.", "r²SCAN DFPT permittivity and Born charges with their ground state (5 atoms, 288 k-points, further k-points of its own for the field's response): 6 s on 16 vCPUs (AMD EPYC).", "phonopy, phonon spectrum and thermal properties from given force constants (5 atoms): 3 s on 4 vCPUs (Intel Xeon).", "phonopy, phonon density of states from given force constants (5 atoms): 2 s on 4 vCPUs (Intel Xeon).", "phonopy, phonon dispersion from given force constants (5 atoms): 1 s on 4 vCPUs (Intel Xeon).", "Together these used 3.7 vCPU-hours."]}}